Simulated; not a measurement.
{"subject": "A step of wet etching: the Si–F bond of Si(OH)₃–F, attacked in water by OH⁻, with 6 further water molecules", "context": "The molecule can be a dissolved product of etching. The etchant is met in TMAH, KOH and ammonia baths. Clusters and etchants are crossed systematically, so this needn't be a workable etch, and one step's rate isn't a film's etch rate.", "cluster_smiles": "O[Si:1](O)(O)[F:2]", "etchant_smiles": "[OH-:3]", "numbered_atoms": "1 is the centre, 2 leaves it, and 3 or an atom like it attacks. Protons on N, O, S and halogens are free to move, so the names are of the starting forms.", "total_charge": -1, "method": {"search": "A learned potential (OrbMol-v2), with a correction for the solvent that we fitted to DFT, searched at random for the complexes, intermediates and saddles, with protons passing directly or by way of the other molecules. It kept only paths on which the named etchant breaks the named bond, though a water may bind the centre too, and which leave the cluster's other bonds whole. So an attack by another of the molecules, on another bond or on a capping group may be faster. Most of that search ran on a quicker network that we taught to copy the potential, which then refined the lowest. All structures are closed shells, so no path by way of radicals, or of the solid's own electrons and holes, was searched.", "structures_and_vibrations": "B3LYP-D4 in PySCF, in a C-PCM continuum of water with SMD's radii (but at least 2 Å for metals), then converged the lowest candidates, followed each saddle downhill to both its ends by relaxations in short steps, and gave the vibrations, by differences of its forces. Its basis is def2-SVP on H to F, and def2-TZVP on heavier atoms without the main groups' f functions, with diffuse functions on N, chalcogens and halogens. Every structure, vibration and energy here is from DFT or beyond. ", "energies": "Final energies are single points by PySCF, in the def2-TZVPD basis with density fitting, in SMD's continuum of water at 25 °C, with SMD18's radii for Br and I and at least 2 Å for each metal. Elements past Kr have def2's scalar-relativistic core potentials, and there is no other relativity, no spin–orbit coupling and no counterpoise correction. The second continuum is C-PCM, with 1.2 times the van der Waals radii (1.32 Å for H, and at least 2.4 Å for metals) and no surface tensions. The values in a vacuum are on the same structures. There most ions with two or more negative charges don't bind their last electrons, which only the basis holds in. CCSD(T) is a composite estimate of its basis limit in a vacuum, with ωB97M-V's solvation energy added: Hartree–Fock in quadruple zeta, MP2's correlation extrapolated from triple and quadruple zeta (both by PySCF), and Psi4's DLPNO-CCSD(T) less its local MP2 in triple zeta, with its normal cut-offs, but for a tight one on pairs and looser ones on triples. The bases are jun-cc-pV(n+d)Z for H, B to F and Al to Cl, cc-pwCVnZ for the d block, and aug-cc-pwCVnZ less its highest diffuse shell for the heavier p block, with core potentials from Cu on. The d block's outer cores and the heavier p block's d shells are correlated, and other cores are frozen. On 14 small reactions of ours, the local approximation was 0.014 eV (0.6% of their mean size) from canonical CCSD(T) on average, and at most 0.04 eV (3%), and bound every complex a little too weakly.", "charges_and_bond_orders": "Charges, Wiberg's bond orders (both in intrinsic atomic orbitals) and frontier levels are ωB97M-V's in SMD. Atoms are numbered by their lines in that point's own structure, and angles are in degrees.", "free_energies": "A free energy adds to each method's energy the zero-point and thermal terms of a rigid rotor and harmonic oscillator, with Grimme's free-rotor entropy for soft modes, at 1 mol/L. Each state is the lowest arrangement that was found for it, with no symmetry number or entropy of conformers, so values are for one bond. Changes of conformer and of hydrogen bonds, the moves of protons away from an intermediate's centre or within the reactants' and products' complexes, and a metal's uptake of water are all taken to be fast.", "barriers_and_rates": "The barrier is the largest rise in free energy along the path, from the separate reactants, their complex, or any intermediate that is reached before that rise's top. B3LYP-D4, with estimated thermal terms, judges which minima off the path are so reached. But where such a minimum seemed deep enough to raise the barrier, and its way in lay within about 30 kJ/mol of that top, ωB97M-V at 25 °C settles it for all methods. Every method's barrier is along the path that is lowest by ωB97M-V, which needn't be its own lowest. Rates are Eyring's, with no tunnelling or recrossing. The continuum is that of pure water at 25 °C at every temperature, which is a rough stand-in for a hot or concentrated bath, and its own entropy is counted in the energy. Bringing molecules together costs a gas's entropy here, so a barrier from the separate reactants probably grows too fast with temperature, by roughly 15 kJ/mol in 100 K, and these rates give no reliable activation energy."}, "known_errors": "These calculations missed their check against measurements, in every method. On 31 measured rates of molecules in water, ωB97M-V's barriers are 13 kJ/mol (17%) off on average, which is over a hundredfold in rate. It orders 49 of 53 clearly different pairs of molecules' rates rightly, but its differences are about as far off as the measured ones are large. Against 19 etch rates of Si, Ge and their compounds, each taken as one site's barrier, it's 27 kJ/mol (30%) off, and orders only 16 of 21 clear pairs rightly, so it doesn't predict selectivities. Its 22 activation energies are 30 kJ/mol (51%) too low on average. No molecule tested an oxidation, fluoride's attack on Si, or any bond of Si or Ge but Si–O, and nothing tested HfO₂, ZrO₂, a low-k film or any III–V compound but AlN. Water's own path also runs in such a bath, so a barrier above water's doesn't mean that this etchant slows the step. In our own tests, three new searches in place of the one, with an earlier and less thorough way of following them up, moved 102 barriers by 4 kJ/mol (6%) on average, 13 of them by over 10, and by at most 26. Converging and vibrating the structures again in a triple-zeta basis on every atom moved 21 smaller cases' barriers by 1.2 kJ/mol (1.4%) on average, and by at most 4. The forces leave out the grid's response. Adding it, on a finer grid, moved 34 structures' free energies by 0.3 kJ/mol on average (0.4% of a typical barrier), and by at most 3.", "separate_reactants": {"about": "The zero of every level is the cluster alone at 1 mol/L, and the etchant together with its waters at 1 mol/L, each in the continuum. The etchant's waters are arranged as in a further search, for forms with fewer hydrogen bonds, whose softer vibrations lower the free energy. ", "cluster": {"centre": "Si2", "centre's_charge": 2.03, "centre's_neighbours": [{"atoms": "Si2–F5", "group": "F, which leaves", "length_ang": 1.612, "bond_order": 0.62, "charge": -0.59, "hydrogen_bonds_accepted": 0}, {"atoms": "Si2–O1", "group": "OH", "length_ang": 1.621, "bond_order": 0.77, "charge": -0.91, "hydrogen_bonds_accepted": 0, "angle_from_the_leaving_atom": 109}, {"atoms": "Si2–O3", "group": "OH", "length_ang": 1.624, "bond_order": 0.77, "charge": -0.92, "hydrogen_bonds_accepted": 0, "angle_from_the_leaving_atom": 107}, {"atoms": "Si2–O4", "group": "OH", "length_ang": 1.617, "bond_order": 0.77, "charge": -0.91, "hydrogen_bonds_accepted": 0, "angle_from_the_leaving_atom": 111}], "highest_filled_eV": -11.903, "lowest_empty_eV": 0.567}, "etchant_with_its_waters": {"molecules": "OH⁻ + 6 H₂O", "highest_filled_eV": -10.06}}, "mechanism": "associative: the centre takes a new group, and the bond breaks afterwards", "lowest_path_found": [{"point": "the reactants' complex", "molecules": "SiH₂O₃F⁻ + 7 H₂O", "free_energy_at_25_C_kJ_per_mol": {"ωB97M-V": -25.2, "PBE0-D3(BJ)": -29.0, "r²SCAN-D4": -30.5, "LC-ωPBE-D3(BJ)": -19.5, "ωB97M-V in C-PCM": -31.4}, "energy_without_thermal_terms_by_ωB97M-V_kJ_per_mol": -110.7, "centre": "Si2", "centre's_charge": 1.93, "centre's_neighbours": [{"atoms": "Si2–F5", "group": "F, which leaves", "length_ang": 1.629, "bond_order": 0.59, "charge": -0.6, "hydrogen_bonds_accepted": 0}, {"atoms": "Si2–O1", "group": "OH", "length_ang": 1.639, "bond_order": 0.75, "charge": -0.95, "hydrogen_bonds_accepted": 0, "angle_from_the_leaving_atom": 102}, {"atoms": "Si2–O3", "group": "O", "length_ang": 1.585, "bond_order": 0.93, "charge": -1.05, "hydrogen_bonds_accepted": 3, "angle_from_the_leaving_atom": 111}, {"atoms": "Si2–O4", "group": "OH", "length_ang": 1.648, "bond_order": 0.72, "charge": -0.92, "hydrogen_bonds_accepted": 1, "angle_from_the_leaving_atom": 106}]}, {"point": "saddle 1", "what": "Between the two ends of its descents, Si2–O10 forms and H23 moves from O10 to O1.", "unstable_mode_per_cm": "151i", "that_mode_mostly_changes": ["Si2–O10"], "free_energy_at_25_C_kJ_per_mol": {"ωB97M-V": 33.4, "PBE0-D3(BJ)": 30.7, "r²SCAN-D4": 23.5, "LC-ωPBE-D3(BJ)": 42.0, "ωB97M-V in C-PCM": 22.2}, "energy_without_thermal_terms_by_ωB97M-V_kJ_per_mol": -55.1, "centre": "Si2", "centre's_charge": 1.95, "centre's_neighbours": [{"atoms": "Si2–F5", "group": "F, which leaves", "length_ang": 1.635, "bond_order": 0.57, "charge": -0.62, "hydrogen_bonds_accepted": 0}, {"atoms": "Si2–O1", "group": "OH", "length_ang": 1.641, "bond_order": 0.75, "charge": -0.91, "hydrogen_bonds_accepted": 0, "angle_from_the_leaving_atom": 98}, {"atoms": "Si2–O3", "group": "OH", "length_ang": 1.636, "bond_order": 0.75, "charge": -0.91, "hydrogen_bonds_accepted": 1, "angle_from_the_leaving_atom": 98}, {"atoms": "Si2–O4", "group": "OH", "length_ang": 1.633, "bond_order": 0.76, "charge": -0.91, "hydrogen_bonds_accepted": 1, "angle_from_the_leaving_atom": 99}, {"atoms": "Si2–O10", "group": "OH", "length_ang": 2.543, "bond_order": 0.16, "charge": -0.92, "hydrogen_bonds_accepted": 2, "angle_from_the_leaving_atom": 178}]}, {"point": "intermediate 1", "what": "an adduct", "molecules": "SiH₄O₄F⁻ + 6 H₂O", "free_energy_at_25_C_kJ_per_mol": {"ωB97M-V": -18.5, "PBE0-D3(BJ)": -13.6, "r²SCAN-D4": -18.5, "LC-ωPBE-D3(BJ)": -10.3, "ωB97M-V in C-PCM": -25.0}, "energy_without_thermal_terms_by_ωB97M-V_kJ_per_mol": -116.6, "centre": "Si2", "centre's_charge": 1.9, "centre's_neighbours": [{"atoms": "Si2–F5", "group": "F, which leaves", "length_ang": 1.73, "bond_order": 0.48, "charge": -0.67, "hydrogen_bonds_accepted": 0}, {"atoms": "Si2–O1", "group": "OH", "length_ang": 1.686, "bond_order": 0.69, "charge": -0.93, "hydrogen_bonds_accepted": 0, "angle_from_the_leaving_atom": 90}, {"atoms": "Si2–O3", "group": "OH", "length_ang": 1.697, "bond_order": 0.65, "charge": -0.89, "hydrogen_bonds_accepted": 1, "angle_from_the_leaving_atom": 87}, {"atoms": "Si2–O4", "group": "OH", "length_ang": 1.683, "bond_order": 0.68, "charge": -0.9, "hydrogen_bonds_accepted": 1, "angle_from_the_leaving_atom": 88}, {"atoms": "Si2–O10", "group": "OH", "length_ang": 1.769, "bond_order": 0.55, "charge": -0.91, "hydrogen_bonds_accepted": 1, "angle_from_the_leaving_atom": 176}]}, {"point": "saddle 2", "what": "Between the two ends of its descents, Si2–F5 breaks.", "unstable_mode_per_cm": "187i", "that_mode_mostly_changes": ["Si2–F5"], "free_energy_at_25_C_kJ_per_mol": {"ωB97M-V": 2.2, "PBE0-D3(BJ)": 7.4, "r²SCAN-D4": 2.6, "LC-ωPBE-D3(BJ)": 10.9, "ωB97M-V in C-PCM": -1.3}, "energy_without_thermal_terms_by_ωB97M-V_kJ_per_mol": -89.8, "centre": "Si2", "centre's_charge": 1.91, "centre's_neighbours": [{"atoms": "Si2–F5", "group": "F, which leaves", "length_ang": 2.3, "bond_order": 0.19, "charge": -0.73, "hydrogen_bonds_accepted": 1}, {"atoms": "Si2–O1", "group": "OH", "length_ang": 1.668, "bond_order": 0.68, "charge": -0.94, "hydrogen_bonds_accepted": 0, "angle_from_the_leaving_atom": 174}, {"atoms": "Si2–O3", "group": "OH", "length_ang": 1.647, "bond_order": 0.73, "charge": -0.9, "hydrogen_bonds_accepted": 1, "angle_from_the_leaving_atom": 85}, {"atoms": "Si2–O4", "group": "OH", "length_ang": 1.665, "bond_order": 0.69, "charge": -0.9, "hydrogen_bonds_accepted": 1, "angle_from_the_leaving_atom": 78}, {"atoms": "Si2–O9", "group": "OH", "length_ang": 1.648, "bond_order": 0.74, "charge": -0.92, "hydrogen_bonds_accepted": 0, "angle_from_the_leaving_atom": 78}]}, {"point": "the products' complex", "molecules": "SiH₄O₄ + F⁻ + 6 H₂O", "free_energy_at_25_C_kJ_per_mol": {"ωB97M-V": -35.9, "PBE0-D3(BJ)": -41.7, "r²SCAN-D4": -42.1, "LC-ωPBE-D3(BJ)": -33.4, "ωB97M-V in C-PCM": -43.2}, "energy_without_thermal_terms_by_ωB97M-V_kJ_per_mol": -123.0, "centre": "Si2", "centre's_charge": 1.93, "centre's_neighbours": [{"atoms": "Si2–F5", "group": "F, which leaves", "length_ang": 3.653, "bond_order": 0, "charge": -0.68, "hydrogen_bonds_accepted": 3}, {"atoms": "Si2–O1", "group": "OH", "length_ang": 1.627, "bond_order": 0.78, "charge": -0.96, "hydrogen_bonds_accepted": 0}, {"atoms": "Si2–O3", "group": "OH", "length_ang": 1.643, "bond_order": 0.73, "charge": -0.92, "hydrogen_bonds_accepted": 1}, {"atoms": "Si2–O4", "group": "OH", "length_ang": 1.63, "bond_order": 0.77, "charge": -0.95, "hydrogen_bonds_accepted": 0}, {"atoms": "Si2–O9", "group": "OH", "length_ang": 1.645, "bond_order": 0.73, "charge": -0.93, "hydrogen_bonds_accepted": 0}]}], "barrier": {"at_25_C_kJ_per_mol": {"ωB97M-V": 58.7, "PBE0-D3(BJ)": 59.8, "r²SCAN-D4": 54.1, "ωB97M-V in C-PCM": 53.6}, "range_over_the_methods_kJ_per_mol": 7.9, "that_range_as_percent_of_ωB97M-V's_barrier": 13, "by_ωB97M-V_it_runs": "from the reactants' complex to saddle 1", "its_parts_by_ωB97M-V_kJ_per_mol": {"energy_in_a_vacuum": 37.8, "the_continuum": 17.8, "zero_point_energy": -4.3, "thermal_enthalpy": -4.9, "minus_T_times_entropy": 12.2}, "the_same_rise_by_the_structures'_B3LYP-D4_kJ_per_mol": 67.8}, "rates": [{"celsius": 25, "barrier_by_ωB97M-V_kJ_per_mol": 58.7, "log10_of_the_rate_per_second_with_1_mol_per_L_of_etchant": {"ωB97M-V": 2.5, "PBE0-D3(BJ)": 2.3, "r²SCAN-D4": 3.3, "LC-ωPBE-D3(BJ)": 2.0, "ωB97M-V in C-PCM": 3.4}, "log10_of_the_dilute_rate_constant_from_the_separate_reactants_by_ωB97M-V_L_per_mol_s": 6.9}, {"celsius": 80, "barrier_by_ωB97M-V_kJ_per_mol": 60.4, "log10_of_the_rate_per_second_with_1_mol_per_L_of_etchant": {"ωB97M-V": 3.9, "PBE0-D3(BJ)": 3.8, "r²SCAN-D4": 4.6, "LC-ωPBE-D3(BJ)": 3.5, "ωB97M-V in C-PCM": 4.7}}], "another_path": {"mechanism": "associative: the centre takes a new group, and the bond breaks afterwards", "points": ["the reactants' complex", {"point": "saddle 3", "what": "Between the two ends of its descents, Si2–O8 forms.", "unstable_mode_per_cm": "162i", "that_mode_mostly_changes": ["Si2–O8"], "free_energy_at_25_C_kJ_per_mol": {"ωB97M-V": 23.4, "PBE0-D3(BJ)": 26.9, "r²SCAN-D4": 21.9, "LC-ωPBE-D3(BJ)": 29.9, "ωB97M-V in C-PCM": 20.9}, "energy_without_thermal_terms_by_ωB97M-V_kJ_per_mol": -57.0, "note": "By ωB97M-V, with the thermal terms, it lies under a neighbouring minimum, and so is no barrier from that side.", "centre": "Si2", "centre's_charge": 1.89, "centre's_neighbours": [{"atoms": "Si2–F5", "group": "F, which leaves", "length_ang": 1.692, "bond_order": 0.52, "charge": -0.64, "hydrogen_bonds_accepted": 0}, {"atoms": "Si2–O1", "group": "O", "length_ang": 1.593, "bond_order": 0.91, "charge": -1.03, "hydrogen_bonds_accepted": 3, "angle_from_the_leaving_atom": 102}, {"atoms": "Si2–O3", "group": "OH", "length_ang": 1.667, "bond_order": 0.7, "charge": -0.93, "hydrogen_bonds_accepted": 0, "angle_from_the_leaving_atom": 95}, {"atoms": "Si2–O4", "group": "OH", "length_ang": 1.677, "bond_order": 0.68, "charge": -0.88, "hydrogen_bonds_accepted": 1, "angle_from_the_leaving_atom": 95}, {"atoms": "Si2–O8", "group": "OH₂", "length_ang": 2.229, "bond_order": 0.23, "charge": -0.75, "hydrogen_bonds_accepted": 0, "angle_from_the_leaving_atom": 169}]}, {"point": "intermediate 2", "what": "an adduct", "molecules": "SiH₄O₄F⁻ + 6 H₂O", "free_energy_at_25_C_kJ_per_mol": {"ωB97M-V": 23.9, "PBE0-D3(BJ)": 24.9, "r²SCAN-D4": 19.4, "LC-ωPBE-D3(BJ)": 27.6, "ωB97M-V in C-PCM": 21.4}, "energy_without_thermal_terms_by_ωB97M-V_kJ_per_mol": -59.4, "centre": "Si2", "centre's_charge": 1.88, "centre's_neighbours": [{"atoms": "Si2–F5", "group": "F, which leaves", "length_ang": 1.726, "bond_order": 0.49, "charge": -0.66, "hydrogen_bonds_accepted": 0}, {"atoms": "Si2–O1", "group": "O", "length_ang": 1.606, "bond_order": 0.87, "charge": -1.03, "hydrogen_bonds_accepted": 3, "angle_from_the_leaving_atom": 98}, {"atoms": "Si2–O3", "group": "OH", "length_ang": 1.678, "bond_order": 0.69, "charge": -0.93, "hydrogen_bonds_accepted": 0, "angle_from_the_leaving_atom": 92}, {"atoms": "Si2–O4", "group": "OH", "length_ang": 1.689, "bond_order": 0.66, "charge": -0.89, "hydrogen_bonds_accepted": 1, "angle_from_the_leaving_atom": 91}, {"atoms": "Si2–O8", "group": "OH₂", "length_ang": 1.991, "bond_order": 0.34, "charge": -0.73, "hydrogen_bonds_accepted": 0, "angle_from_the_leaving_atom": 169}]}, {"point": "saddle 4", "what": "Between the two ends of its descents, H19 moves from O8 to O10, H22 moves from O9 to O1 and H24 moves from O10 to O9.", "unstable_mode_per_cm": "533i", "that_mode_mostly_changes": ["O9–H24", "O10–H24"], "free_energy_at_25_C_kJ_per_mol": {"ωB97M-V": 36.2, "PBE0-D3(BJ)": 32.9, "r²SCAN-D4": 24.4, "LC-ωPBE-D3(BJ)": 36.0, "ωB97M-V in C-PCM": 34.4}, "energy_without_thermal_terms_by_ωB97M-V_kJ_per_mol": -32.7, "centre": "Si2", "centre's_charge": 1.91, "centre's_neighbours": [{"atoms": "Si2–F5", "group": "F, which leaves", "length_ang": 1.713, "bond_order": 0.5, "charge": -0.65, "hydrogen_bonds_accepted": 0}, {"atoms": "Si2–O1", "group": "OH", "length_ang": 1.654, "bond_order": 0.72, "charge": -0.91, "hydrogen_bonds_accepted": 2, "angle_from_the_leaving_atom": 93}, {"atoms": "Si2–O3", "group": "OH", "length_ang": 1.67, "bond_order": 0.71, "charge": -0.92, "hydrogen_bonds_accepted": 0, "angle_from_the_leaving_atom": 92}, {"atoms": "Si2–O4", "group": "OH", "length_ang": 1.674, "bond_order": 0.69, "charge": -0.89, "hydrogen_bonds_accepted": 1, "angle_from_the_leaving_atom": 92}, {"atoms": "Si2–O8", "group": "OH₂", "length_ang": 1.895, "bond_order": 0.4, "charge": -0.73, "hydrogen_bonds_accepted": 0, "angle_from_the_leaving_atom": 174}], "other_changing_bonds": [{"atoms": "O1–H22", "length_ang": 1.054, "bond_order": 0.6}, {"atoms": "O8–H19", "length_ang": 1.025, "bond_order": 0.65}, {"atoms": "O9–H22", "length_ang": 1.462, "bond_order": 0.24}, {"atoms": "O9–H24", "length_ang": 1.297, "bond_order": 0.36}, {"atoms": "O10–H19", "length_ang": 1.554, "bond_order": 0.18}, {"atoms": "O10–H24", "length_ang": 1.139, "bond_order": 0.5}]}, "intermediate 1", "saddle 2", "the products' complex"], "barrier_at_25_C_kJ_per_mol": {"ωB97M-V": 61.4, "PBE0-D3(BJ)": 62.0, "r²SCAN-D4": 54.9, "LC-ωPBE-D3(BJ)": 55.4, "ωB97M-V in C-PCM": 65.8}}, "net_reaction": {"about": "That bond's reaction with the neutral reagent, between separate molecules in the continuum with no explicit water, each at 1 mol/L but for water, which is pure. Against eight measured equilibria, ωB97M-V's net reactions are 28 kJ/mol (109%) too favourable for the four in which HF replaces a borate's OH, and 6 (47%) off on average for the rest. Against the NBS tables (Wagman et al., J. Phys. Chem. Ref. Data 11, Suppl. 2, 1982), ωB97M-V in SMD hydrates a lone HF 14 kJ/mol (43%) too weakly, and a water 4 kJ/mol (16%) too strongly, which by itself makes the side with HF too high.", "smiles": "O + O[Si](O)(O)F >> F + O[Si](O)(O)O", "free_energy_at_25_C_kJ_per_mol": {"ωB97M-V": 34.2, "PBE0-D3(BJ)": 32.8, "r²SCAN-D4": 36.2, "LC-ωPBE-D3(BJ)": 33.0, "CCSD(T)": 35.1, "ωB97M-V in C-PCM": 31.8}, "energy_without_thermal_terms_by_ωB97M-V_kJ_per_mol": 40.0}, "other_saddles_or_held_points": {"about": "These are the structures' own B3LYP-D4 energies, with no thermal terms, above the reactants' complex. None is on the paths above.", "list": [{"between": ["intermediate 1", "an adduct"], "is_a_saddle": true, "energy_kJ_per_mol": 80.0, "changing_bonds_ang": ["O–H 1.12", "O–H 1.26", "O–H 1.33", "O–H 1.17"]}, {"between": ["the reactants' complex", "an adduct"], "is_a_saddle": true, "energy_kJ_per_mol": 85.0, "changing_bonds_ang": ["Si–O 2.14"]}]}, "starts_in_the_search": 9788, "series": ["Si–F, with OH or F on the centre, in which what changes is the number of F groups on the centre", "Si–F, with OH or OSiH₃ on the centre, in which what changes is the number of OSiH₃ groups on the centre", "Si(OH)₃–F with each etchant"], "structures_ang": {"the separate cluster": ["O -1.087 -1.129 0.441", "Si -0.142 0.113 -0.001", "O 1.451 -0.195 -0.054", "O -0.678 0.520 -1.471", "F -0.366 1.325 1.038", "H -0.945 -1.585 1.284", "H 1.980 -0.239 0.757", "H -0.212 1.190 -1.994"], "the reactants' complex": ["O 2.191 1.603 0.434", "Si 0.584 1.732 0.139", "O 0.049 0.937 -1.123", "O -0.216 1.373 1.534", "F 0.408 3.338 -0.071", "O -2.514 0.504 -1.517", "O 1.199 1.213 -3.521", "O 0.833 -0.979 2.802", "O -0.979 -2.309 1.150", "O 2.734 -1.061 0.757", "O 0.641 -1.648 -1.024", "O -2.549 0.031 1.132", "H -1.621 -1.567 1.158", "H 0.397 -0.681 -1.138", "H -1.110 0.953 1.440", "H -2.929 1.325 -1.821", "H 0.614 -2.042 -1.908", "H -2.716 0.221 0.170", "H 2.174 -1.125 1.566", "H 0.787 1.117 -2.617", "H -0.454 -2.166 0.330", "H 0.550 -0.081 2.533", "H 2.511 0.670 0.540", "H 0.195 -1.555 2.317", "H 1.988 0.652 -3.490", "H 2.144 -1.401 0.049", "H -3.374 0.227 1.601", "H -1.536 0.719 -1.420"], "saddle 1": ["O 3.371 1.266 0.097", "Si 1.740 1.436 0.025", "O 0.983 1.066 -1.377", "O 0.880 1.276 1.404", "F 1.691 3.065 -0.104", "O -1.935 1.668 1.316", "O -2.070 -1.089 -1.479", "O -1.776 1.714 -1.480", "O 0.371 -1.217 2.271", "O 1.906 -1.094 0.214", "O 0.603 -1.579 -1.846", "O -2.249 -1.118 1.222", "H -0.545 -1.298 1.929", "H 0.867 0.119 -1.646", "H 0.720 0.375 1.797", "H -0.959 1.682 1.405", "H -1.137 -1.350 -1.666", "H -2.232 -1.197 0.230", "H 2.756 -1.548 0.295", "H -2.060 -0.108 -1.568", "H 0.977 -1.349 1.466", "H -0.803 1.612 -1.544", "H 3.658 0.344 0.172", "H -1.928 1.791 -0.509", "H 1.119 -2.008 -2.543", "H 1.208 -1.523 -0.984", "H -3.002 -1.648 1.522", "H -2.153 0.712 1.381"], "intermediate 1": ["O 3.452 1.723 0.147", "Si 1.854 1.256 -0.118", "O 1.113 1.335 -1.643", "O 0.922 0.811 1.210", "F 1.331 2.887 0.125", "O -1.675 1.671 1.362", "O -2.023 -1.137 -1.285", "O -1.638 1.616 -1.448", "O 0.128 -1.836 1.743", "O 2.385 -0.390 -0.493", "O 0.534 -2.219 -1.003", "O -2.536 -1.013 1.375", "H -0.828 -1.611 1.759", "H 1.245 0.531 -2.166", "H 0.796 -0.151 1.369", "H -0.712 1.443 1.358", "H -1.113 -1.512 -1.264", "H -2.460 -1.123 0.388", "H 3.026 -0.750 0.134", "H -1.898 -0.167 -1.429", "H 0.265 -2.184 0.836", "H -0.661 1.592 -1.574", "H 3.533 2.652 0.406", "H -1.741 1.739 -0.475", "H 0.888 -2.939 -1.544", "H 1.276 -1.558 -0.887", "H -3.351 -1.467 1.637", "H -2.110 0.801 1.482"], "saddle 2": ["O 1.464 -0.523 3.037", "Si 0.581 0.604 2.181", "O -0.630 -0.334 1.576", "O 1.711 1.104 1.065", "F -0.514 2.330 1.127", "O -1.131 2.306 -1.384", "O -1.464 -1.751 -1.982", "O 0.376 0.268 -2.662", "O 0.235 1.608 3.440", "O -2.566 0.186 -0.271", "O 2.160 -0.833 -0.920", "O 0.189 -2.523 0.150", "H 1.770 -1.297 2.544", "H -1.313 0.022 0.949", "H 1.349 1.838 0.541", "H -0.526 1.674 -1.828", "H -0.919 -2.180 -1.287", "H -0.857 -1.080 -2.366", "H 0.773 0.394 -3.537", "H 1.098 -0.105 -2.090", "H -0.258 2.378 3.110", "H -2.298 -0.551 -0.868", "H -2.225 0.985 -0.733", "H -0.825 2.355 -0.435", "H 1.586 -1.552 -0.576", "H 2.121 -0.150 -0.215", "H 0.252 -3.344 0.661", "H -0.138 -1.831 0.776"], "the products' complex": ["O 0.662 1.180 2.122", "Si 1.546 -0.115 1.690", "O 0.580 -1.311 1.110", "O 2.729 0.204 0.615", "F -0.680 2.487 0.419", "O -2.925 1.496 1.247", "O 2.038 0.139 -1.973", "O -0.346 1.517 -1.924", "O 2.379 -0.624 3.014", "O -2.019 -1.060 0.736", "O -1.533 -0.993 -1.998", "O 0.875 -2.336 -1.412", "H 0.142 1.697 1.429", "H -0.414 -1.169 1.054", "H 2.495 0.215 -0.355", "H -3.002 1.705 2.190", "H 1.711 -0.786 -1.961", "H 1.216 0.685 -2.014", "H -0.486 1.938 -1.022", "H -0.542 2.203 -2.579", "H 1.879 -0.797 3.825", "H -1.962 -1.046 -0.251", "H -2.377 -0.171 0.976", "H -2.084 1.943 0.948", "H -0.740 -1.565 -1.928", "H -1.164 -0.080 -2.038", "H 1.178 -3.254 -1.467", "H 0.847 -2.105 -0.452"], "saddle 3": ["O 0.467 -0.917 -0.350", "Si -0.689 -1.092 0.732", "O -0.289 -1.252 2.342", "O -2.224 -0.502 0.402", "F -1.119 -2.713 0.511", "O 1.154 -2.926 -1.942", "O -3.246 1.798 -0.701", "O -0.423 1.040 1.323", "O 0.574 0.770 -2.341", "O -0.637 2.731 -0.855", "O 2.921 -0.458 0.440", "O 2.132 1.348 2.299", "H 0.870 -2.205 -1.306", "H -0.306 -2.170 2.648", "H -2.843 -1.204 0.148", "H 1.375 -3.679 -1.376", "H -2.896 0.959 -0.313", "H -3.654 1.534 -1.540", "H -0.459 1.665 0.556", "H 0.475 1.168 1.716", "H 0.012 0.424 -3.049", "H 0.497 0.101 -1.588", "H -1.598 2.525 -0.919", "H -0.210 2.101 -1.485", "H 3.373 -0.043 -0.309", "H 1.981 -0.640 0.116", "H 2.526 0.693 1.664", "H 2.236 0.945 3.175"], "intermediate 2": ["O 0.546 -0.905 -0.349", "Si -0.621 -0.994 0.751", "O -0.237 -1.253 2.364", "O -2.187 -0.495 0.360", "F -1.049 -2.649 0.516", "O 1.174 -2.996 -1.816", "O -3.277 1.767 -0.727", "O -0.405 0.912 1.281", "O 0.664 0.816 -2.298", "O -0.652 2.642 -0.754", "O 2.974 -0.357 0.437", "O 2.047 1.393 2.274", "H 0.897 -2.227 -1.227", "H -0.255 -2.192 2.600", "H -2.739 -1.236 0.072", "H 0.634 -3.741 -1.514", "H -2.915 0.931 -0.341", "H -3.659 1.506 -1.579", "H -0.486 1.571 0.532", "H 0.480 1.097 1.703", "H 0.153 0.454 -3.036", "H 0.591 0.127 -1.558", "H -1.614 2.469 -0.880", "H -0.202 2.068 -1.424", "H 3.411 0.081 -0.308", "H 2.040 -0.576 0.109", "H 2.508 0.767 1.652", "H 2.180 1.019 3.158"], "saddle 4": ["O 0.399 -0.928 -0.465", "Si -0.740 -0.998 0.731", "O -0.212 -1.191 2.304", "O -2.341 -0.670 0.366", "F -0.973 -2.684 0.533", "O 1.063 -3.072 -2.008", "O -3.476 1.628 -0.781", "O -0.594 0.854 1.102", "O 0.715 1.053 -1.984", "O -0.877 2.501 -0.859", "O 2.934 -0.641 0.602", "O 1.847 1.477 1.959", "H 0.779 -2.329 -1.419", "H -0.134 -2.118 2.568", "H -2.837 -1.458 0.099", "H 0.503 -3.817 -1.748", "H -3.189 0.793 -0.355", "H -2.619 2.100 -0.889", "H -0.759 1.530 0.349", "H 0.299 1.101 1.486", "H 0.390 0.818 -2.865", "H 0.512 -0.087 -1.090", "H -0.484 3.365 -0.669", "H -0.125 1.887 -1.454", "H 3.525 -0.379 -0.121", "H 2.067 -0.829 0.167", "H 2.358 0.746 1.528", "H 1.971 1.348 2.912"]}, "run_times": ["search by a learned potential (OrbMol-v2) plus a model of solvation (28 atoms): 1,247 s on 32 vCPUs (Intel Xeon).", "convergence of saddles, with the descents to their ends, by B3LYP-D4 in C-PCM water, in PySCF, 6 runs (28 atoms): 522 to 827 s each on 8 vCPUs (AMD EPYC).", "relaxation of the lowest candidates by B3LYP-D4 in C-PCM water, in PySCF, 4 runs (28 atoms): 216 to 390 s each on 8 vCPUs (AMD EPYC, Intel Xeon).", "vibrations by B3LYP-D4 in C-PCM water, in PySCF, 9 runs (20 to 28 atoms): 323 to 1,283 s each on 16 vCPUs (AMD EPYC, Intel Xeon).", "def2-TZVPD single points in PySCF, in four functionals in SMD water, and in ωB97M-V also in C-PCM and a vacuum, 17 runs (2 to 28 atoms): 11 to 1,425 s each on 4 vCPUs (AMD EPYC, Intel Xeon).", "search by a learned potential (OrbMol-v2) plus a model of solvation, 4 runs (2 to 9 atoms): 10 to 208 s each on 4 vCPUs (AMD EPYC).", "relaxation of the lowest candidates by B3LYP-D4 in C-PCM water, in PySCF, 5 runs (2 to 20 atoms): 12 to 267 s each on 4 vCPUs (AMD EPYC).", "vibrations by B3LYP-D4 in C-PCM water, in PySCF, 4 runs (2 to 9 atoms): 7 to 67 s each on 4 vCPUs (AMD EPYC).", "search by a learned potential (OrbMol-v2) plus a model of solvation (20 atoms): 803 s on 16 vCPUs (AMD EPYC)."]}